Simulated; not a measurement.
{"property": "core-level binding energies and their shifts (XPS)", "surface": "bare Mo(110)", "species": "SiI4 (silicon tetraiodide), after a reaction on the surface. It is split into Si (bonded to the surface's Mo) and 4 × I (bonded to the surface's Mo). Within the adsorbate 4 I–Si bonds opened.", "structure_from": "r²SCAN+rVV10 in our DFT code relaxed it, after a search with a learned potential. That search was for the whole adsorbate and met this product on the way, so other products may lie lower, and the barrier to it wasn't calculated. In that functional it lies at -9.50 eV from the clean slab and the free adsorbate.", "series": ["Core levels of the products of the adsorption of the compounds SiX4 on bare Mo(110), changing the ligands", "Core levels of the products of the adsorption of the compounds MI4 on bare Mo(110), changing the central atom M", "Core levels of the products of the adsorption of SiI4 on the close-packed faces of bare metals, changing the metal", "Core levels of the products of the adsorption of SiI4 on the metals, nitrides and oxides that meet in selective deposition, changing the surface"], "slab": "The slab was cut from the bulk crystal, with 4 atomic layers. The lowest 2 are held at the bulk's places. Here its cell has 64 Mo, Si and 4 I in all, on 1.12 nm², which makes 0.89 of the added species per nm².", "definition": "A binding energy is the energy that takes one electron out of that atom's core shell, with the other electrons relaxed and the nuclei held, as in the main line of an X-ray photoelectron spectrum (XPS). It counts from the Fermi level. For a shift from a gas, the clean face's work function is added. A shift is this line less the other, so that a positive one is a higher binding energy. Its initial-state part is the change in the depth of the shell's Kohn–Sham level without a hole, and its final-state part is the rest, which is negative where the hole is better screened. Satellites, multiplets and vibrations are left out.", "method": "Plane-wave PAW DFT in VASP 6.6.1, in r²SCAN, RPBE and PBEsol, all on that one structure, with a cutoff of 450 eV, real-space projectors, Gaussian smearing of 0.15 eV, a Γ-centred 3×3 mesh, and the Coulomb kernel cut off across the vacuum. The PAW files are Mo_sv, Si_GW and I. Each energy is the difference of two self-consistent total energies, with and without the hole (ΔSCF). The hole is spherical and has no spin, and the rest of the core is frozen. The runs have no spin. The electron goes to the Fermi level. Our own classical correction, for a charge and its mirror image with the calculated dipole, takes out the repulsion of the hole's periodic images. Charges are Bader's, from critic2, and count the hole's own. They're only a rough guide to a shift, since a hole makes its atom's basin swell, and the border between two atoms of one element moves easily. So a species' gain of Bader electrons overstates what the hole draws from the slab, most of all where its atom is bonded to the surface. A bond here is a distance within about 0.4 Å of the sum of two covalent radii.", "scale": "The calculation gives only differences, so each functional is made to match one measured line of each element, which no shift depends on: Si 2p3/2 at 107.1 eV in SiH4 gas (our estimate from the 107.3 eV that Ozaki et al., 2016 give for Si 2p, which we take for the doublet's centre); I 3d5/2 at 627.56 eV in HI gas (as given by Beach, 1985); Mo 3d5/2 at 227.9 eV from the Fermi level in molybdenum (as given by the X-Ray Data Booklet).", "known_errors": "Our lab check was on faces of metals, clean and with atoms or small molecules. r²SCAN missed 19 measured shifts of the substrate's own top atoms by 0.07 eV on average, or 20% of their mean size (RPBE by 0.06 eV and PBEsol by 0.06 eV), and by 0.1 at most, and had the right sign in 15 of the 15 of 0.2 eV or more. It missed 34 binding energies by 0.20 eV on average, or 0.05% (RPBE by 0.26 eV and PBEsol by 0.27 eV), and by 0.7 at most. In a change of those from one species or surface to another it missed by 0.29 eV, or 23% of the changes' mean size. That met our own marks. It had no case like this one, with such a species on this sort of substrate, so these values' errors may be larger. On the molecules by which we chose the PAW files, r²SCAN's shifts differed on average from those of all-electron PySCF, whose whole core relaxes, by 0.18 eV for Si (7%; 6 molecules; 0.11 eV in the final-state part alone), 0.05 eV for I (1%; 3 molecules; 0.32 eV in the final-state part alone) and 0.17 eV for Mo (3%; 4 molecules; 0.04 eV in the final-state part alone). In tests on Al, Cu or Ru, a line moved by 0.02 eV on average and 0.07 at most with the holes twice as far apart, at the same coverage (6 holes, in PBEsol); by 0.01 eV on average and 0.02 at most with a finer k-mesh (6 holes, in PBEsol); by 0.04 eV on average and 0.14 at most with a cutoff of 600 eV and exact projectors (6 holes, in r²SCAN). At the top of a tall species the holes' distance moved one by 0.11 eV. No thicker slab of a metal was tested. No shift of a surface species from a free molecule was checked against measurements, and such a one also has the error of the face's vacuum level. The lines are for this coverage, and include the field of the species in the other cells. In three PBEsol tests outside metals, a quarter of the coverage moved a line by 0.14 to 0.37 eV, or 14 to 27% of the species' change to the vacuum level. A line also depends on its structure: bonds 0.02 Å shorter moved one molecule's Hf 4f by 0.22 eV.", "substrate": {"about": "Its own lines are of a hole in a supercell of 64 atoms of the bulk crystal, at the slab's calculated lattice. The scales' crystals have lattices of their own, so even a pure metal's line can differ a little from the one that sets its scale.", "binding_energy_eV": {"Mo 3d5/2": {"r²SCAN": 227.9, "RPBE": 227.9, "PBEsol": 227.9}}, "clean_face's_work_function_eV": {"r²SCAN": 4.63, "RPBE": 4.45, "PBEsol": 4.74}, "work_function_with_the_species_in_r²SCAN_eV": 4.12}, "lines": [{"line": "Si 2p3/2", "atom": "Si1", "which_is": "Si, bonded to 4 Mo of the surface", "atoms_like_it_with_itself": 1, "bond_lengths_ang": {"surface Mo": [2.47, 2.47, 2.62, 2.98]}, "height_over_the_clean_face's_outermost_heavy_atom_ang": 1.9, "binding_energy_eV": {"r²SCAN": 98.1, "RPBE": 98.28, "PBEsol": 98.47}, "shifts": [{"from": "free SiI4's Si bonded to 4 I", "eV": {"r²SCAN": -6.06, "RPBE": -5.79, "PBEsol": -5.5}, "initial-state_part_in_r²SCAN_eV": -3.3, "final-state_part_in_r²SCAN_eV": -2.76}], "in_r²SCAN": {"bader_charge_without_and_with_the_hole_e": [-0.24, -0.73], "species'_gain_of_bader_electrons_with_the_hole": 1.46, "correction_for_the_hole's_images_already_included_eV": 0.0}}, {"line": "I 3d5/2", "atom": "I2", "which_is": "I, bonded to 3 Mo of the surface", "atoms_like_it_with_itself": 4, "bond_lengths_ang": {"surface Mo": [2.79, 2.82, 2.94]}, "height_over_the_clean_face's_outermost_heavy_atom_ang": 2.3, "binding_energy_eV": {"r²SCAN": 620.05, "RPBE": 620.11, "PBEsol": 620.12}, "shifts": [{"from": "free SiI4's I bonded to Si", "eV": {"r²SCAN": -1.83, "RPBE": -1.87, "PBEsol": -1.66}, "initial-state_part_in_r²SCAN_eV": 0.79, "final-state_part_in_r²SCAN_eV": -2.62}], "in_r²SCAN": {"bader_charge_without_and_with_the_hole_e": [-0.41, -0.06], "species'_gain_of_bader_electrons_with_the_hole": 0.76, "range_of_the_like_atoms'_initial-state_shifts_from_this_one_eV": [0.0, 0.13], "correction_for_the_hole's_images_already_included_eV": 0.0}}, {"line": "Mo 3d5/2", "atom": "Mo3", "which_is": "surface Mo bonded to 10 Mo, and to Si and I of the species", "atoms_like_it_with_itself": 3, "bond_lengths_ang": {"Mo": "2.69 to 3.25", "species Si": [2.47], "species I": [2.94]}, "height_over_the_clean_face's_outermost_heavy_atom_ang": 0.1, "binding_energy_eV": {"r²SCAN": 227.76, "RPBE": 227.75, "PBEsol": 227.75}, "shifts": [{"from": "the substrate's own line", "eV": {"r²SCAN": -0.13, "RPBE": -0.15, "PBEsol": -0.15}, "initial-state_part_in_r²SCAN_eV": -0.08, "final-state_part_in_r²SCAN_eV": -0.05}], "in_r²SCAN": {"bader_charge_without_and_with_the_hole_e": [0.06, -0.41], "range_of_the_like_atoms'_initial-state_shifts_from_this_one_eV": [0.0, 0.19], "correction_for_the_hole's_images_already_included_eV": 0.0}}, {"line": "Mo 3d5/2", "atom": "Mo4", "which_is": "surface Mo bonded to 10 Mo, and to I of the species", "atoms_like_it_with_itself": 9, "bond_lengths_ang": {"Mo": "2.65 to 3.16", "species I": [2.82]}, "height_over_the_clean_face's_outermost_heavy_atom_ang": 0.0, "binding_energy_eV": {"r²SCAN": 227.71, "RPBE": 227.7, "PBEsol": 227.71}, "shifts": [{"from": "the substrate's own line", "eV": {"r²SCAN": -0.19, "RPBE": -0.19, "PBEsol": -0.18}, "initial-state_part_in_r²SCAN_eV": -0.1, "final-state_part_in_r²SCAN_eV": -0.09}], "in_r²SCAN": {"bader_charge_without_and_with_the_hole_e": [0.1, -0.34], "range_of_the_like_atoms'_initial-state_shifts_from_this_one_eV": [-0.02, 0.05], "correction_for_the_hole's_images_already_included_eV": 0.0}}, {"line": "Mo 3d5/2", "atom": "Mo5", "which_is": "surface Mo bonded to 10 Mo, and to Si of the species", "atoms_like_it_with_itself": 1, "bond_lengths_ang": {"Mo": "2.70 to 3.23", "species Si": [2.62]}, "height_over_the_clean_face's_outermost_heavy_atom_ang": 0.1, "binding_energy_eV": {"r²SCAN": 227.8, "RPBE": 227.77, "PBEsol": 227.77}, "shifts": [{"from": "the substrate's own line", "eV": {"r²SCAN": -0.1, "RPBE": -0.12, "PBEsol": -0.12}, "initial-state_part_in_r²SCAN_eV": 0.01, "final-state_part_in_r²SCAN_eV": -0.11}], "in_r²SCAN": {"bader_charge_without_and_with_the_hole_e": [0.13, -0.32], "correction_for_the_hole's_images_already_included_eV": 0.0}}], "agreement_of_the_functionals": {"shifts_whose_sign_they_agree_on": 4, "shifts_whose_sign_they_disagree_on": 0, "other_shifts_within_0.1_eV_of_zero_in_one_or_more": 1, "their_mean_span": "0.16 eV, or 10% of the shifts' mean size"}, "clean_face's_top_atoms'_binding_energies_in_r²SCAN_eV": ["Mo bonded to 10 Mo, 0.0 Å deep: 227.71", "Mo bonded to 14 Mo, 2.1 Å deep: 228.03"], "structure": {"about": "In Å, with z along the outward normal. The atoms with lines are numbered, and the rest of the species and the slab's nearest atoms follow.", "cell_ang": [[10.891, 0.0, 0.0], [-3.63, 10.268, 0.0], [0.0, 0.0, 19.0]], "atoms": ["Si1 0.00 0.00 0.00", "I2 -1.19 -3.31 0.40", "Mo3 1.13 1.19 -1.85", "Mo4 0.25 -4.04 -1.91", "Mo5 -1.56 1.11 -1.79", "I -0.16 -7.59 0.38", "I 3.55 -2.51 0.40", "I 2.72 2.22 0.40", "Mo -0.75 -1.46 -1.84", "Mo 1.09 -2.69 -4.03", "Mo -0.72 -5.27 -4.04", "Mo 2.90 -3.97 -1.92", "Mo 1.12 -6.57 -1.92", "Mo 1.94 -1.37 -1.81", "Mo 2.02 2.44 -4.07", "Mo 0.17 -0.12 -4.06", "Mo -0.71 2.44 -4.04", "Mo -2.54 -0.14 -4.04", "Mo 0.13 3.76 -1.93", "Mo 3.89 1.11 -1.91", "Mo -0.69 -9.13 -1.92", "Mo 2.89 3.75 -1.92", "Mo -2.57 -3.97 -1.92", "Mo 4.71 -1.41 -1.92", "Mo -1.65 -6.54 -1.92", "Mo 2.00 -5.27 -4.12", "Mo 2.90 -0.13 -4.03", "Mo -1.63 -2.72 -4.07", "Mo -3.50 -1.37 -1.93", "Mo -3.43 2.43 -4.07", "Mo 2.04 6.26 -1.88"]}, "run_times": ["the ground state of a slab in VASP, in PBEsol and then RPBE and then r²SCAN (69 atoms): 2,409 s on 16 vCPUs (AMD EPYC).", "a core hole of a slab in VASP, in PBEsol and then RPBE and then r²SCAN, 5 runs (69 atoms): 2,252 to 5,213 s each on 16 vCPUs (AMD EPYC, Intel Xeon)."]}